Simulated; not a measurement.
{"formula": "Cu2CdGeTe2S2", "space_group": "C2", "property": "point defect", "of": {"defect": "N on Te's site"}, "method": {"name": "r²SCAN supercell at one k-point, searched from several starting structures in PBEsol, corrected for its size, and set against HSE06's band edges", "program": "VASP 6.6.1, with our DFT code for the band edges and the permittivity, and pydefect 0.10.1 for the correction", "known_error": "Twenty-four acceptors' levels were 0.26 eV from measured ones on average, and mostly too deep; formation energies were 0.5 eV off for Schottky and Frenkel pairs, nearly all in halides, and a like calculation of neutral oxygen vacancies was 0.8 eV off."}, "notes": ["Charges from +1 to −1 were calculated, in a supercell of 48 atoms whose images lie 10.8 Å apart. There, at one mean-value k-point, away from Γ, VASP relaxed eight defect structures with PBEsol, and then, with r²SCAN, the best at each charge that the defect held. A relaxation stops, often at its first step in the second functional, once it is predicted to gain under 4 meV more in the first or 8 meV in the second, and that gain is counted. One that runs out of steps may have up to 50 meV left. The size correction (after Kumagai and Oba) uses a static permittivity of 12.1 to 13.6 by axis, from our DFT code's perturbation theory with r²SCAN. That functional gives this crystal a direct gap of only 0.41 eV, so the permittivity is a rough one, from a coarse k-mesh that avoids the points of high symmetry.", "N₂ is taken as no richer than at 1000 K and 1 bar, and all else is at 0 K.", "Only the nearest neighbours are listed, so longer bonds may be left out.", "The remaining notes are on the crystal's structure and ground state.", "r²SCAN puts Cu's and Ag's filled d levels too high, so such a compound's gap is typically 0.6 to 1.1 eV too narrow, and can close."], "caution": "Some of these results are doubtful; see the notes after them.", "structure": {"cell": {"a": 12.505, "b": 5.831, "c": 5.839, "beta": 116.08}, "sites": [["Cu", "4c", 0.2502, 0, 0.3031], ["Cd", "2a", 0, 0.479, 0], ["Ge", "2b", 0, 0.0397, 0.5], ["Te", "4c", 0.142, 0.7794, 0.8721], ["S", "4c", 0.1306, 0.2427, 0.3984]], "relaxed_in": "r²SCAN", "starting_structure": "a calculated one from the Open Quantum Materials Database"}, "values": {"host_band_gap_eV": 1.04, "stable_charges": [0, -1], "transition_levels": [{"charges": "0/-1", "above_valence_band_eV": 0.04, "below_conduction_band_eV": 1.01, "kind": "shallow acceptor"}], "formation_energy_with_fermi_level_at_valence_band_top_eV": {"0": 3.48, "-1": 3.52}, "formation_energy_with_fermi_level_in_mid_gap_eV": 3.0, "growth_for_these_energies": {"favours_the_defect": "most", "chemical_potentials_from_elements_at_0_K_eV": {"N": -1.03, "Te": -0.13}, "in_equilibrium_with": ["the phases into which the crystal would decompose, in its place", "elemental Ge", "N₂ gas at 1000 K and 1 bar", "solid GeTe from Alexandria"]}}, "ground_state": {"method": "r²SCAN", "program": "our DFT code", "energy_above_hull_meV_per_atom": 41, "magnetic_order": "none"}, "notes_on_the_results": {"notes": ["Aligned by the mean electrostatic potential, HSE06's valence-band top lies 0.51 eV below r²SCAN's, and its conduction-band bottom 0.12 eV above r²SCAN's, whose gap is 0.42 eV with the supercell's settings. These values leave out spin–orbit coupling, which narrows the ground state's gap by 0.05 eV. Unless it is said below, a deep level stays put while those edges move, so its depth changes by that edge's shift.", "The level (0/−1) is shallow: no deeper state of its hole was found by a search that began in PBEsol, and a hydrogen-like model with a calculated band mass of 0.45 free-electron masses binds it by roughly 0.036 eV.", "At a charge of −1, it has 1 Ge at 1.86 Å, 2 Cu at 1.99 Å and 1 Cd at 2.27 Å, where Te had 2 Cu at 2.60 Å, 1 Ge at 2.61 Å and 1 Cd at 2.82 Å, and lies 0.3 Å off the site, and 2 Cu atoms have moved 0.7 to 0.8 Å towards the defect's site.", "These energies put the crystal 41 meV per atom above its competing phases of other formulas, so it is taken as level with them, which narrows the chemical potentials' range or fixes them."]}, "run_times": {"this_property": ["Our DFT code, r²SCAN single point (8 atoms, 48 k-points): 9 s on 4 vCPUs (AMD EPYC).", "Our DFT code, HSE06 single point with band energies (8 atoms, 75 k-points, bands at 1 k-point): 76 s on 16 vCPUs (AMD EPYC).", "Our DFT code, r²SCAN single point with band energies (8 atoms, 5×5×5 k-mesh, bands at 4 k-points): 16 s on 4 vCPUs (AMD EPYC).", "Our DFT code, r²SCAN DFPT permittivity and Born charges with their ground state (8 atoms, 48 k-points): 2.9 min on 16 vCPUs (AMD EPYC).", "Our DFT code, r²SCAN DFPT Γ-point phonons with their ground state (8 atoms, 48 k-points): 14 min on 16 vCPUs (AMD EPYC).", "pydefect, finite-size charge corrections, 7 runs: 2 to 3 s each on 4 vCPUs (AMD EPYC), summing to 18 s.", "Its runs, timed or not, include those on the perfect crystal, and any on an element, but not those behind its hull of competing phases."]}}